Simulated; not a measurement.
{"series": "Decomposition of M(Me-amd)2 in the gas", "what_changes": "the metal M", "about": "These values are gathered from the members' own records, and the series may have further members that aren't given here. A pair of members is compared in the methods that have both. The methods disagree on it if two put it in opposite orders, each by more than any stated margin, and it's otherwise too close to tell if one is within that margin. Signs are counted likewise. A percentage is null where the mean size is within the margin. Agreement between methods doesn't show that they're right.", "quantities": [{"quantity": "log10 of the forward rate per second of the first step of decomposition, or of a ceiling on it, at 300 °C", "methods_and_checks": ["Single points in Gaussian bases in the DFT code, on PBE0-D3(BJ) structures, for the single steps that a search with the learned potential OrbMol-v2 found likeliest. Saddles have transition-state theory's rates, and bonds that break without one a ceiling, from rejoining at every collision. The rates are for 10 Pa of the vapour in 100 Pa of N2, and are forward ones alone, so less is lost where the products rejoin. Surfaces, chains and routes of several steps aren't counted, and can be far faster. Against 5 measured rates of silanes' and aluminium alkyls' eliminations at high pressure, the rates were off by a mean factor of 18.1 in ωB97M-V, 19.8 in PBE0-D3(BJ) and 86.0 in r²SCAN-D4. As free-energy barriers, in ωB97M-V, 8 differences between them of over 0.2 eV (0.68 on average) were 29% off, and 100% had the right sign. So ωB97M-V missed our pass mark (tenfold, with differences under 50% off and 85% right in sign). No transition metal's rate was checked, nor the slowing at low pressure."], "members": [{"member": "Co(Me-amd)2", "note": "In ωB97M-V at 300 °C the fastest is Co(Me-amd)2 → CoH(Me-amd) + CH3NC(CH3)NCH2, which has only a ceiling. It's for single molecules, with no oligomer counted. Its own record has doubts.", "ωB97M-V": -3.3, "PBE0-D3(BJ)": -4.4, "r²SCAN-D4": -3.6, "ωB97M(2)": -4.0}, {"member": "Ni(Me-amd)2", "note": "In ωB97M-V at 300 °C the fastest is Ni(Me-amd)2 → NiH(Me-amd) + CH3NC(CH3)NCH2, which has only a ceiling. It's for single molecules, with no oligomer counted. Its own record has doubts.", "ωB97M-V": -2.3, "PBE0-D3(BJ)": -3.4, "r²SCAN-D4": -3.5, "ωB97M(2)": -4.7, "CCSD(T)": -5.1}], "agreement": {"margin": 0.5, "all methods": {"on_each_member's_sign": {"agree": 2, "disagree": 0}, "on_each_pair's_order": {"agree": 0, "disagree": 1}}, "PBE0-D3(BJ) against ωB97M-V": {"on_each_member's_sign": {"agree": 2, "disagree": 0}, "on_each_pair's_order": {"agree": 1, "disagree": 0}, "mean_difference": -1.1, "mean_absolute_difference_as_percent_of_the_mean_size": 39.3, "mean_absolute_difference_in_changes_between_members_as_percent_of_their_mean_size": 0.0}, "r²SCAN-D4 against ωB97M-V": {"on_each_member's_sign": {"agree": 2, "disagree": 0}, "on_each_pair's_order": {"agree": 0, "disagree": 0, "too_close_to_tell": 1}, "mean_difference": -0.75, "mean_absolute_difference_as_percent_of_the_mean_size": 26.8, "mean_absolute_difference_in_changes_between_members_as_percent_of_their_mean_size": 90.0}, "ωB97M(2) against ωB97M-V": {"on_each_member's_sign": {"agree": 2, "disagree": 0}, "on_each_pair's_order": {"agree": 0, "disagree": 1}, "mean_difference": -1.55, "mean_absolute_difference_as_percent_of_the_mean_size": 55.4, "mean_absolute_difference_in_changes_between_members_as_percent_of_their_mean_size": 170.0}}}]}